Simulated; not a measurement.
{"formula": "Ni5PtSe8", "space_group": "F-43m", "property": "a calculation that gave no result", "of": {"calculation": "magnetocrystalline anisotropy", "settings": {"functional": "r2SCAN", "self-consistent": false}}, "method": {"name": "magnetocrystalline anisotropy, for the crystal as relaxed in r²SCAN", "program": "dft"}, "notes": ["The remaining notes are on the crystal's structure and ground state.", "Without a U, r²SCAN can turn an insulating sulfide or selenide with moments into a metal, as r²SCAN did GaV₄S₈ in our tests, though most such metals had no gap in HSE06 either."], "caution": "The crystal's structure or ground state is in some doubt; see the notes after the results.", "structure": {"cell": {"a": 10.038}, "sites": [["Ni", "4a", 0, 0, 0], ["Ni", "16e", 0.626, 0.626, 0.626], ["Pt", "4c", 0.25, 0.25, 0.25], ["Se", "16e", 0.3884, 0.3884, 0.3884], ["Se", "16e", 0.8667, 0.8667, 0.8667]], "relaxed_in": "r²SCAN", "starting_structure": "a calculated one from the Alexandria database"}, "ground_state": {"method": "r²SCAN", "program": "dft", "energy_above_hull_meV_per_atom": 41, "magnetic_order": "ferrimagnetic"}, "notes_on_the_results": {"notes": ["The anisotropy is not settled, since its moments vanish in this functional.", "The remaining notes are on the crystal's structure and ground state.", "DFT often gives a metal weak moments that the real one lacks, so this one's may not be real."]}, "run_times": {"this_calculation": ["r²SCAN single point with force-theorem magnetic anisotropy, stopped by an error, 3 runs (14 atoms, 6×6×6 k-mesh, spin-polarised): 2.6 to 3.3 min each on 16 vCPUs (AMD EPYC), summing to 8.7 min."]}}